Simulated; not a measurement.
{"formula": "Ba3AcMn2O8", "space_group": "Amm2", "property": "electric field gradients and quadrupole couplings", "method": {"name": "r²SCAN+U (U = 1.7 eV on Mn)", "program": "dft", "known_error": "In our tests on 74 crystals, none a known magnet or with a U, 83 quadrupole couplings lay typically 10% from the measured ones, but small ones can be far off, and in four salts with nearly degenerate d orbitals Fe's Mössbauer splittings were mostly 1.6 to 3 times too large."}, "notes": ["The gradients are for atoms at rest. Vzz is the tensor's principal value of largest size. A coupling is the size of eQVzz/h, for the isotope's tabulated quadrupole moment Q (Stone, IAEA, INDC(NDS)-0833, 2021). A site's number counts its element's sites in the structure's order.", "We haven't compared a gradient at Ac with measurement, so the known error doesn't cover it.", "The gradients are those of the magnetic state, whose order, uneven filling of the orbitals or slight distortion can give a site a gradient or an asymmetry that the structure's symmetry forbids. Where it makes a site's atoms differ, the largest is given. An NQR line leaves out the hyperfine field of that order, which would split it.", "The values leave out spin–orbit coupling.", "The remaining notes are on the crystal's structure and ground state.", "r²SCAN+U can choose the wrong magnetic order, or give one to a crystal that really has none."], "caution": "Some of these results are doubtful; see the notes after them.", "structure": {"cell": {"a": 5.658, "b": 5.657, "c": 12.977}, "sites": [["Ba", "2a", 0, 0, 0], ["Ba", "2a", 0, 0, 0.2854], ["Ba", "2b", 0.5, 0, 0.4947], ["Mn", "2a", 0, 0, 0.6397], ["Mn", "2b", 0.5, 0, 0.1386], ["Ac", "2b", 0.5, 0, 0.7765], ["O", "2a", 0, 0, 0.4927], ["O", "2a", 0, 0, 0.7927], ["O", "2b", 0.5, 0, 0.2896], ["O", "2b", 0.5, 0, 0.9816], ["O", "8f", 0.2569, 0.2451, 0.6442]], "relaxed_in": "r²SCAN+U (U = 1.7 eV on Mn)", "starting_structure": "a guess, made by putting other elements into another crystal's structure, and relaxing or resizing it with learned potentials"}, "values": {"sites": {"Ba1": {"Vzz_1e21_V_per_m2": 0.47, "asymmetry": 0.19, "isotope": "137Ba", "quadrupole_coupling_size_MHz": 2.66, "highest_NQR_line_MHz": 1.34}, "Ba2": {"Vzz_1e21_V_per_m2": 0.73, "asymmetry": 0.34, "isotope": "137Ba", "quadrupole_coupling_size_MHz": 4.17, "highest_NQR_line_MHz": 2.12}, "Ba3": {"Vzz_1e21_V_per_m2": -1.26, "asymmetry": 0.53, "isotope": "137Ba", "quadrupole_coupling_size_MHz": 7.17, "highest_NQR_line_MHz": 3.75}, "Mn1": {"Vzz_1e21_V_per_m2": -1.04, "asymmetry": 0.41, "Vzz_axis": "along c (towards a neighbouring O)", "isotope": "55Mn", "quadrupole_coupling_size_MHz": 8.32, "highest_NQR_line_MHz": 2.42}, "Mn2": {"Vzz_1e21_V_per_m2": 1.79, "asymmetry": 0.33, "Vzz_axis": "along c (towards a neighbouring O)", "isotope": "55Mn", "quadrupole_coupling_size_MHz": 14.3, "highest_NQR_line_MHz": 4.19}, "Ac": {"Vzz_1e21_V_per_m2": -10.9, "asymmetry": 0.19}, "O1": {"Vzz_1e21_V_per_m2": 6.39, "asymmetry": 0.03, "isotope": "17O", "quadrupole_coupling_size_MHz": 3.95, "highest_NQR_line_MHz": 1.19}, "O2": {"Vzz_1e21_V_per_m2": 4.52, "asymmetry": 0.62, "isotope": "17O", "quadrupole_coupling_size_MHz": 2.8, "highest_NQR_line_MHz": 0.789}, "O3": {"Vzz_1e21_V_per_m2": 5.95, "asymmetry": 0.46, "isotope": "17O", "quadrupole_coupling_size_MHz": 3.68, "highest_NQR_line_MHz": 1.06}, "O4": {"Vzz_1e21_V_per_m2": 6.06, "asymmetry": 0.03, "isotope": "17O", "quadrupole_coupling_size_MHz": 3.75, "highest_NQR_line_MHz": 1.13}, "O5": {"Vzz_1e21_V_per_m2": 9.98, "asymmetry": 0.19, "isotope": "17O", "quadrupole_coupling_size_MHz": 6.18, "highest_NQR_line_MHz": 1.84}}}, "ground_state": {"method": "r²SCAN+U", "program": "dft", "energy_above_hull_meV_per_atom": 0, "magnetic_order": "ferromagnetic", "kind_of_order_is_decided_in_this_method": false}, "notes_on_the_results": {"notes": ["At Mn1, a coarser mesh of k-points changes the gradient by 5%.", "By Löwdin's projections, Mn1's d orbitals hold 5.03 electrons, and dxy + dx²−y² − (dxz + dyz)/2 − dz² is +0.11, with z along the axis of Vzz; Mn2's d orbitals hold 5.02 electrons, and dxy + dx²−y² − (dxz + dyz)/2 − dz² is +0.12, with z along the axis of Vzz. These counts move charge from anions to cations, so they compare only between sites with like neighbours, and to about 0.03 electron. A positive imbalance makes Vzz more positive, but uneven p orbitals, which aren't counted, often outweigh it.", "At Ba1, Ba2, Ba3, Ac, O1, O2, O3, O4 and O5, a coarser mesh of k-points may change the gradient by up to a quarter, or by 0.04 × 10²¹ V/m² where it is small.", "The remaining notes are on the crystal's structure and ground state.", "The magnetic order is undecided, since the lowest states are too close to rank with confidence.", "The electrons with a U may settle in several states, and this is the lowest that a search found in this cell.", "The crystal comes out as a metal with its U, which suits insulators: a U favours moments, and an order of charges or orbitals that would open a gap can be missed."]}, "run_times": {"this_property": ["r²SCAN+U single point with electric field gradients, 2 runs (14 atoms, spin-polarised): 79 s (420 k-points) and 2.8 min (900 k-points) on 16 vCPUs (Intel Xeon).", "r²SCAN+U single point (14 atoms, 420 k-points, spin-polarised): 1.7 min on 16 vCPUs (Intel Xeon).", "Together these used 93 vCPU-minutes."]}}